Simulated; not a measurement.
{"material": "amorphous SiO₂/largely crystalline HfO₂ with an oxide layer of 75% Cs and 25% Ga", "family": "dipole layers between amorphous silica and largely crystalline hafnia", "design": {"dopant": "Ga", "codopant": "Cs", "share": 75}, "added_cations_1e14_per_cm2": {"Cs": 5.44, "Ga": 1.81}, "method": "Learned potentials made this structure. NEP89 quenched the two films, and PET-MAD relaxed them, and then, with every mass set to 25 u, melted the middle of the stack at 5000 K, held it at 3200 K for 4.5 ps, cooled it to 1400 K in 9 ps and then to 100 K, and relaxed it. r²SCAN at 500 eV (PAW, Γ point, dipole correction) then relaxed it for up to 12 steps, towards 0.12 eV/Å. Atoms tagged 0 stayed where the potentials put them, and those tagged 2 moved as one body. The undoped stacks' and crystalline oxides' values were calculated beforehand in the DFT code, with the same PAW files. A threshold shift is the vacuum step of a blank, which is the same stack with a layer of HfO₂, less this stack's.", "check_against_measurements": "This method missed its check: for six elements, differences between mean shifts were 0.32 V off, where 0.25 was allowed and predicting no change gives 0.44. That supports a large change's direction, and not its size. The other quantities are unchecked. No measured shift was compared for Cs. No measured shift was compared for Ga.", "limits": "There is no silicon channel, gate metal or fixed charge, and the layer was put at the interface by hand. The potentials have no explicit long-range electrostatics. PET-MAD's energies favour large dipoles more than r²SCAN's do, so it probably exaggerates differences between layers. The slab's free faces can set its gap. The melt's height is fixed by an assumed volume for each oxide, which the added thickness mostly repeats.", "note": "This is one small glass. Its step scatters from glass to glass by 0.6 to 1.2 V, depending on the layer, so only the mean of many is a prediction. A state's shares are as the DFT code divides it among the atoms, and another division would give other shares.", "zero_of_the_shifts": "The blank only adds HfO₂ to HfO₂, which should shift nothing, yet its vacuum step lies 0.26 ± 0.05 V from that of the stack with no layer, for an unknown cause. So the zero of these shifts is unsure by about that much, and those from the blank were mostly more negative than the measured ones.", "threshold_shift_of_all_cells_V": {"mean": -1.679, "standard_error": 0.126, "cells": 123, "mean_from_the_stack_with_no_layer": -1.419}, "r2SCAN": {"vacuum_step_hafnia_less_silica_eV": 1.461, "slab_gap_eV": 2.414, "highest_filled_state_shares": {"O": 0.91, "Si": 0.0, "Hf": 0.05, "Cs": 0.04, "Ga": 0.0}, "lowest_empty_state_shares": {"O": 0.72, "Si": 0.21, "Hf": 0.0, "Cs": 0.06, "Ga": 0.0}, "threshold_shift_V": -3.46, "largest_force_left_eV_per_angstrom": 0.738, "dopants": {"Cs": {"effective_coordination_number": 5.53, "oxygen_bond_angstrom": 3.033, "share_of_its_oxygens_on_Si": 0.48, "share_of_its_oxygens_on_Hf": 0.48}, "Ga": {"effective_coordination_number": 3.79, "oxygen_bond_angstrom": 1.858, "share_of_its_oxygens_on_Si": 0.0, "share_of_its_oxygens_on_Hf": 0.86}}, "Si_O_Si_bridges": 47, "oxygens_on_one_Si": 2, "O_O_bonds": 0}, "HSE06_on_that_structure": {"vacuum_step_hafnia_less_silica_eV": 1.405, "slab_gap_eV": 3.293}, "structure_from_the_learned_potentials": {"cell_angstrom": [10.5, 10.5, 30.0], "elements": "O O O O Si O O Si O O O Si O O Si O O Si O O O O O O O O O O Si O Si O Si O O Si O Si O O O O Si O Si O O Si O O Si Si Si O O Si O O O O O Si Si O Si Si O Si Si Si O O O O O O O O O O O Hf Hf O Hf Hf O O O O O O O O O O O O O Hf O Hf O Hf O O O Hf O O O O Hf O O O O O Hf O Hf O Hf Hf Hf Hf Hf Hf Hf Hf O O O Hf Hf O O Hf O O O Hf O Hf Cs Cs O O Cs Ga Cs O Ga O O Cs O Cs", "tags": "10111101010011110011001101001001100010001001010101010111000000010100100111211111222121211122212122222212121112221111221211211111212212222222111211111111111111", "positions_angstrom": [[1.418, 1.937, 9.934], [8.316, 8.392, 5.426], [5.163, 4.293, 11.981], [1.834, 0.365, 11.97], [2.549, 1.534, 11.061], [8.444, 4.933, 12.133], [6.318, 6.711, 5.248], [4.558, 2.996, 12.835], [1.421, 1.264, 5.501], [6.327, 0.739, 10.217], [6.534, 1.057, 5.926], [5.37, 5.598, 5.939], [4.705, 9.124, 10.294], [4.168, 3.368, 14.295], [8.545, 9.115, 11.499], [10.353, 3.127, 12.508], [9.181, 1.003, 5.568], [1.27, 0.757, 8.798], [7.661, 10.293, 12.208], [7.921, 2.358, 11.588], [0.269, 9.429, 5.702], [5.67, 9.144, 5.734], [8.217, 7.624, 12.098], [3.193, 7.377, 9.137], [2.613, 5.385, 7.542], [6.59, 6.095, 10.659], [7.86, 4.992, 8.104], [8.038, 2.604, 7.284], [5.123, 5.511, 10.953], [3.978, 0.631, 5.702], [2.709, 4.539, 6.158], [9.141, 6.27, 9.984], [3.607, 7.982, 10.595], [3.137, 3.019, 6.455], [5.168, 0.045, 8.0], [8.206, 8.943, 8.326], [1.124, 9.87, 9.613], [0.126, 0.5, 6.085], [1.202, 4.577, 5.566], [2.591, 0.856, 7.871], [3.123, 2.685, 11.997], [9.595, 8.329, 7.748], [6.825, 8.054, 6.009], [4.232, 6.786, 11.513], [2.78, 1.459, 6.37], [3.765, 0.959, 10.18], [8.992, 4.563, 5.764], [8.089, 6.237, 11.243], [10.44, 6.802, 5.774], [4.357, 5.097, 9.572], [10.389, 5.257, 6.246], [1.155, 9.591, 11.21], [3.793, 6.082, 8.383], [10.159, 9.317, 11.748], [9.451, 3.737, 9.999], [6.863, 1.17, 11.69], [3.939, 5.173, 5.27], [8.042, 10.459, 7.761], [7.034, 8.044, 7.638], [0.086, 0.824, 7.697], [4.993, 6.322, 7.34], [9.786, 8.22, 6.132], [7.77, 4.099, 6.754], [8.196, 9.02, 9.926], [9.235, 4.966, 8.973], [4.989, 0.088, 9.605], [6.305, 4.276, 6.096], [5.329, 0.082, 6.377], [9.112, 3.462, 11.626], [7.97, 1.132, 6.649], [10.423, 5.112, 7.881], [2.222, 8.368, 11.381], [1.862, 0.268, 20.319], [2.211, 5.479, 19.007], [5.758, 7.072, 24.698], [9.957, 7.062, 21.009], [4.638, 3.595, 21.04], [9.913, 3.626, 21.092], [4.624, 0.017, 21.024], [4.725, 8.669, 19.093], [8.52, 1.82, 22.936], [1.8, 8.817, 24.325], [4.386, 0.069, 23.225], [9.868, 1.819, 19.162], [9.634, 3.57, 23.225], [6.142, 5.321, 20.6], [5.798, 5.315, 22.742], [7.401, 5.298, 18.966], [4.715, 5.45, 19.103], [7.182, 7.053, 20.796], [8.199, 7.066, 24.751], [2.948, 0.068, 24.749], [3.271, 5.319, 22.937], [9.948, 5.282, 19.048], [0.507, 7.07, 24.697], [1.871, 3.379, 20.379], [5.758, 3.568, 24.7], [0.55, 8.816, 22.74], [2.948, 3.568, 24.753], [1.799, 5.318, 24.325], [8.199, 0.068, 24.749], [7.052, 8.817, 24.326], [5.999, 1.616, 16.265], [1.8, 1.816, 24.325], [1.945, 7.059, 21.003], [0.548, 5.319, 22.738], [9.918, 0.018, 21.106], [0.747, 8.786, 20.591], [4.671, 7.068, 21.154], [3.271, 1.82, 22.936], [8.522, 8.818, 22.936], [8.519, 5.319, 22.935], [8.596, 7.05, 19.028], [7.177, 3.528, 20.763], [3.364, 3.284, 17.322], [8.58, 0.204, 17.229], [8.199, 3.57, 24.752], [5.798, 1.81, 22.743], [3.385, 7.06, 19.615], [0.548, 1.809, 22.741], [3.491, 3.801, 19.263], [7.266, 1.764, 18.982], [7.051, 1.816, 24.327], [6.124, 8.799, 20.63], [3.481, 10.309, 19.197], [0.727, 5.339, 20.564], [0.599, 1.821, 20.673], [8.632, 3.643, 19.208], [4.385, 3.569, 23.229], [5.995, 1.803, 20.604], [2.948, 7.068, 24.75], [5.799, 8.816, 22.742], [2.195, 8.634, 19.011], [9.636, 0.069, 23.223], [7.051, 5.318, 24.327], [3.271, 8.818, 22.935], [0.508, 3.57, 24.694], [4.386, 7.07, 23.226], [5.758, 0.069, 24.698], [0.507, 0.068, 24.697], [4.506, 1.807, 19.121], [8.618, 0.011, 19.299], [3.395, 0.288, 17.254], [9.636, 7.069, 23.223], [1.495, 5.146, 11.269], [6.334, 9.023, 16.378], [7.405, 8.851, 19.044], [8.608, 7.181, 17.139], [0.287, 8.859, 16.478], [4.422, 1.81, 17.089], [7.497, 5.175, 15.481], [5.601, 1.715, 12.573], [7.606, 1.748, 17.09], [7.174, 0.096, 20.851], [8.541, 3.303, 17.192], [1.123, 2.07, 14.949], [9.945, 8.857, 19.102], [2.917, 5.475, 15.81]]}, "structure_after_r2SCAN": {"cell_angstrom": [10.5, 10.5, 30.0], "elements": "O O O O Si O O Si O O O Si O O Si O O Si O O O O O O O O O O Si O Si O Si O O Si O Si O O O O Si O Si O O Si O O Si Si Si O O Si O O O O O Si Si O Si Si O Si Si Si O O O O O O O O O O O Hf Hf O Hf Hf O O O O O O O O O O O O O Hf O Hf O Hf O O O Hf O O O O Hf O O O O O Hf O Hf O Hf Hf Hf Hf Hf Hf Hf Hf O O O Hf Hf O O Hf O O O Hf O Hf Cs Cs O O Cs Ga Cs O Ga O O Cs O Cs", "tags": "10111101010011110011001101001001100010001001010101010111000000010100100111211111222121211122212122222212121112221111221211211111212212222222111211111111111111", "positions_angstrom": [[1.449, 1.928, 9.931], [8.316, 8.392, 5.426], [5.205, 4.258, 11.955], [1.898, 0.331, 11.943], [2.582, 1.534, 11.069], [8.503, 4.872, 12.105], [6.318, 6.711, 5.248], [4.678, 2.905, 12.778], [1.421, 1.264, 5.501], [6.415, 0.685, 10.156], [6.534, 1.057, 5.926], [5.37, 5.598, 5.939], [4.726, 9.124, 10.304], [4.44, 3.124, 14.302], [8.6, 9.061, 11.493], [10.499, 3.092, 12.355], [9.181, 1.003, 5.568], [1.27, 0.757, 8.798], [7.713, 10.232, 12.188], [8.012, 2.292, 11.546], [0.269, 9.429, 5.702], [5.67, 9.144, 5.734], [8.267, 7.578, 12.095], [3.223, 7.385, 9.13], [2.613, 5.385, 7.542], [6.632, 6.064, 10.652], [7.86, 4.992, 8.104], [8.038, 2.604, 7.284], [5.162, 5.478, 10.936], [3.978, 0.631, 5.702], [2.709, 4.539, 6.158], [9.162, 6.261, 9.976], [3.646, 7.969, 10.596], [3.137, 3.019, 6.455], [5.168, 0.045, 8.0], [8.206, 8.943, 8.326], [1.132, 9.861, 9.599], [0.126, 0.5, 6.085], [1.202, 4.577, 5.566], [2.591, 0.856, 7.871], [3.195, 2.674, 11.998], [9.595, 8.329, 7.748], [6.825, 8.054, 6.009], [4.282, 6.765, 11.495], [2.78, 1.459, 6.37], [3.81, 0.983, 10.161], [8.992, 4.563, 5.764], [8.131, 6.184, 11.251], [10.44, 6.802, 5.774], [4.376, 5.089, 9.551], [10.389, 5.257, 6.246], [1.196, 9.572, 11.198], [3.793, 6.082, 8.383], [10.208, 9.274, 11.744], [9.449, 3.71, 9.944], [6.955, 1.11, 11.637], [3.939, 5.173, 5.27], [8.042, 10.459, 7.761], [7.034, 8.044, 7.638], [0.086, 0.824, 7.697], [4.993, 6.322, 7.34], [9.786, 8.22, 6.132], [7.77, 4.099, 6.754], [8.244, 8.992, 9.918], [9.235, 4.966, 8.973], [5.023, 0.088, 9.615], [6.305, 4.276, 6.096], [5.329, 0.082, 6.377], [9.188, 3.409, 11.588], [7.97, 1.132, 6.649], [10.423, 5.112, 7.881], [2.258, 8.341, 11.376], [3.296, 0.73, 19.447], [3.621, 5.913, 18.233], [7.201, 7.495, 23.861], [11.378, 7.508, 20.132], [6.102, 4.003, 20.248], [11.311, 4.045, 20.23], [6.067, 0.436, 20.17], [6.166, 9.097, 18.241], [9.963, 2.243, 22.099], [3.243, 9.24, 23.487], [5.83, 0.492, 22.388], [11.358, 2.255, 18.255], [11.077, 3.993, 22.388], [7.564, 5.747, 19.783], [7.242, 5.738, 21.905], [8.84, 5.715, 18.168], [6.144, 5.844, 18.273], [8.615, 7.488, 19.929], [9.643, 7.489, 23.913], [4.391, 0.491, 23.912], [4.714, 5.742, 22.1], [11.392, 5.694, 18.189], [1.95, 7.493, 23.859], [3.287, 3.85, 19.704], [7.201, 3.991, 23.863], [1.993, 9.239, 21.902], [4.391, 3.991, 23.915], [3.243, 5.741, 23.487], [9.642, 0.49, 23.911], [8.495, 9.24, 23.488], [7.251, 2.395, 15.457], [3.243, 2.239, 23.487], [3.372, 7.517, 20.179], [1.991, 5.742, 21.901], [11.344, 0.452, 20.233], [2.174, 9.23, 19.722], [6.115, 7.494, 20.311], [4.714, 2.242, 22.099], [9.965, 9.24, 22.098], [9.963, 5.742, 22.097], [10.018, 7.484, 18.221], [8.608, 3.949, 19.941], [4.393, 3.629, 16.772], [9.885, 0.705, 16.326], [9.642, 3.992, 23.915], [7.241, 2.233, 21.905], [4.814, 7.496, 18.792], [1.991, 2.232, 21.903], [4.879, 4.212, 18.56], [8.718, 2.2, 18.172], [8.494, 2.239, 23.489], [7.552, 9.237, 19.793], [4.922, 10.749, 18.349], [2.148, 5.785, 19.75], [2.03, 2.251, 19.841], [10.051, 4.064, 18.418], [5.828, 3.992, 22.391], [7.407, 2.23, 19.779], [4.391, 7.491, 23.913], [7.242, 9.239, 21.905], [3.632, 9.069, 18.178], [11.08, 0.492, 22.386], [8.494, 5.741, 23.489], [4.714, 9.241, 22.098], [1.951, 3.993, 23.857], [5.829, 7.493, 22.388], [7.201, 0.492, 23.861], [1.95, 0.491, 23.859], [5.936, 2.253, 18.287], [10.031, 0.45, 18.459], [4.812, 0.688, 16.399], [11.08, 7.492, 22.386], [1.511, 5.127, 11.237], [7.611, 9.472, 15.571], [8.846, 9.296, 18.199], [9.95, 7.551, 16.312], [1.345, 9.214, 15.419], [5.562, 2.35, 16.142], [7.909, 5.543, 15.45], [5.652, 1.612, 12.448], [8.866, 2.245, 16.281], [8.62, 0.529, 20.007], [9.871, 3.78, 16.376], [1.828, 2.196, 15.361], [11.385, 9.305, 18.195], [2.795, 5.575, 15.487]]}, "run_times": ["melt and quench of 2 cells with the learned potential PET-MAD, 64 runs (158 atoms): 3,193 to 6,081 s each on 4 vCPUs (AMD EPYC).", "r²SCAN relaxation, 125 runs (158 atoms): 126 to 1,366 s each on 16 vCPUs (AMD EPYC, Intel Xeon).", "HSE06 single point, 4 runs (158 atoms): 643 to 978 s each on 16 vCPUs (AMD EPYC, Intel Xeon)."]}